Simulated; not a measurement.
{"formula": "Ba2N2S", "space_group": "C2/c", "property": "relaxed structure and formation energy", "method": {"name": "r²SCAN+rVV10", "program": "dft"}, "notes": ["A learned potential took the relaxation's first steps, and DFT finished it. No distortion of lower symmetry was looked for, except any that an order of spins or orbitals brings, so the crystal may be unstable against one.", "The hull is built from a list of measured and predicted phases of these elements, in the same method. Most of those were relaxed by a learned potential and then loosely by DFT, which in a few left the potential's cell as it was.", "The formation energy is relative to bcc Ba, N₂ molecules and orthorhombic S₈.", "Our list of phases has no other structure of this formula, so none was compared.", "Its gap is called direct or indirect in the zone of the magnetic cell, which is twice as large as the crystal's primitive cell and folds its bands.", "r²SCAN+rVV10 can choose the wrong magnetic order, or give one to a crystal that really has none."], "caution": "Some of these results are doubtful; see the notes after them.", "values": {"formation_energy_eV_per_atom": -1.403, "energy_above_hull_meV_per_atom": 32, "cohesive_energy_eV_per_atom": 4.83, "band_gap_eV": 0.52, "gap_is_direct": false, "least_direct_gap_eV": 0.71, "density_g_per_cm3": 4.6, "volume_Å3_per_atom": 24.19, "magnetic_order": "antiferromagnetic", "kind_of_order_is_decided_in_this_method": true, "net_moment_μB_per_formula_unit": 0.0, "dimensions_of_bonding": 3, "is_polar": false, "nearest_neighbours_Å": {"N–N": 1.23, "Ba–N": 2.66, "Ba–S": 3.14}, "neighbours": {"Ba": "5 N at 2.66 to 3.12 Å and 3 S (1 at 3.14, 1 at 3.15 and 1 at 3.18 Å)", "N": "1 N at 1.23 Å and 5 Ba at 2.66 to 3.12 Å", "S": "6 Ba (2 at 3.14, 2 at 3.15 and 2 at 3.18 Å)"}, "lowest_mixture_of_other_formulas": [{"formula": "BaN2", "space_group": "C2/c", "share_of_atoms": 0.6, "formation_energy_eV_per_atom": -0.758, "structure_is_from": "the Materials Project"}, {"formula": "BaS", "space_group": "Fm-3m", "share_of_atoms": 0.4, "formation_energy_eV_per_atom": -2.448, "structure_is_from": "the Materials Project"}], "energy_above_that_mixture_meV_per_atom": 32}, "structure": {"cell": {"a": 14.892, "b": 4.409, "c": 7.55, "beta": 102.65}, "sites": [["Ba", "8f", 0.129, 0.2136, 0.137], ["N", "8f", 0.2275, 0.3522, 0.5248], ["S", "4e", 0, 0.7184, 0.25]], "relaxed_in": "r²SCAN+rVV10", "before_relaxation": {"source": "a calculated one from the Alexandria database", "space_group": "C2/c", "cell": {"a": 15.123, "b": 4.508, "c": 7.637, "beta": 103.03}, "sites": [["Ba", "8f", 0.1265, 0.2324, 0.1403], ["N", "8f", 0.2276, 0.3464, 0.527], ["S", "4e", 0, 0.7331, 0.25]]}}, "notes_on_the_results": {"notes": ["Through its 5 N and 3 S, Ba shares faces with 4 Ba, edges with 10 Ba, and corners with 3 Ba.", "In its magnetic order, a distortion shifts atoms by up to 0.01 Å, which is averaged out in the structure that is given.", "Where a spin is spread over several atoms, as here, the gap in r²SCAN+rVV10 was typically about half of HSE06's in our tests."], "on_the_method": {"known_error": "On compounds with a large volume per atom in our tests, it missed measured formation enthalpies by 0.06 eV per atom and volumes by 1.7% on average. Its competing phases and elements may have used any of our builds. Put on one zero, their energies agreed within 0.13 meV per atom in nine of ten, but about one magnetic run in fifty ended in another state."}}, "run_times": {"relaxation_and_ground_state": ["The learned potential PET-MAD, first guess at the structure, which DFT may not use (10 atoms): 13 s on 4 vCPUs (AMD EPYC).", "r²SCAN+rVV10 single point (10 atoms, 36 k-points, spin-polarised): 10 s on 4 vCPUs (AMD EPYC).", "r²SCAN+rVV10 single point, 12 runs: from 6 s (10 atoms, 225 k-points, light settings) to 31 s (20 atoms, 120 k-points, spin-polarised, light settings) on 16 vCPUs (AMD EPYC), summing to 3.4 min.", "r²SCAN+rVV10 relaxation, 6 runs (spin-polarised): from 15 s (10 atoms, 160 k-points, 5 steps) to 34 s (20 atoms, 96 k-points, 2 steps) on 16 vCPUs (AMD EPYC), summing to 2.7 min.", "r²SCAN+rVV10 single point with band energies, 2 runs (20 atoms, 96 k-points, spin-polarised): 45 s (bands at 38 k-points) and 76 s (bands at 177 k-points) on 16 vCPUs (AMD EPYC).", "Together these used 2.2 vCPU-hours."]}}